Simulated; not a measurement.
{"formula": "Ca2Fe3Sb(PO4)6", "space_group": "R3", "property": "Mössbauer parameters", "of": {"nucleus": "121Sb"}, "method": {"name": "r²SCAN", "program": "dft", "known_error": "In our tests its isomer shifts missed 16 measured ones by 0.5 mm/s on average, and its quadrupole couplings missed 83 measured ones of various elements, three of them Sb's, by 10% in the median."}, "notes": ["Those differ slightly, which adds to the error of any difference between the runs, and can by itself fail a check.", "The parameters are for atoms at rest. Velocities are for the γ ray of 37.13 keV. They are calculated without the U, on the structure and in the magnetic order that r²SCAN+U gave. The coupling is eQVzz, for the ground level's tabulated quadrupole moment Q of −543 mb (Stone, IAEA, INDC(NDS)-0833, 2021).", "The hyperfine field rests on the calculated magnetic order, leaves out its orbital and dipolar parts, and isn't given as a value. At Sb in Pd₂MnSb it was 15% too large (Phys. Rev. C 13, OSTI 7362589).", "The isomer shift is against InSb, from the density at the nucleus by a straight line that is fitted to the measured shifts of 16 sites. In our tests that line put InSb itself at +0.47 mm/s, and not at zero. How well it ranks similar crystals hasn't been tested.", "Spin–orbit coupling is left out, which can move the gradients at and beside Sb. In our tests it moved some heavy elements' by next to nothing, and Bi's in Bi₂Se₃ by over half.", "The gradients are those of the magnetic state, whose order, uneven filling of the orbitals or slight distortion can give a site a gradient or an asymmetry that the structure's symmetry forbids.", "The remaining notes are on the crystal's structure and ground state.", "In our tests on oxides, the gap in r²SCAN with a U missed measured ones by 0.5 eV on average, and was about as often too wide as too narrow.", "r²SCAN+U can choose the wrong magnetic order, or give one to a crystal that really has none."], "values": {"sites": {"Sb": {"isomer_shift_mm_per_s": 9.45, "quadrupole_coupling_mm_per_s": 0.11, "Vzz_1e21_V_per_m2": -0.26, "asymmetry": 0, "Vzz_axis": "along c", "contact_hyperfine_field_T": null}}}, "structure": {"cell": {"a": 8.589, "c": 21.857}, "sites": [["Ca", "3a", 0, 0, -0.0007], ["Ca", "3a", 0, 0, 0.4941], ["Fe", "3a", 0, 0, 0.1422], ["Fe", "3a", 0, 0, 0.3468], ["Fe", "3a", 0, 0, 0.6404], ["Sb", "3a", 0, 0, 0.8478], ["P", "9b", 0.001, 0.2908, 0.2436], ["P", "9b", 0.0418, 0.6689, 0.4096], ["O", "9b", 0.0105, 0.2014, 0.1853], ["O", "9b", 0.0066, 0.8117, 0.6867], ["O", "9b", 0.0269, 0.1838, 0.9093], ["O", "9b", 0.0199, 0.8345, 0.4112], ["O", "9b", 0.15, 0.6889, 0.4701], ["O", "9b", 0.1466, 0.4598, 0.9686], ["O", "9b", 0.1603, 0.4825, 0.2442], ["O", "9b", 0.1701, 0.6957, 0.7455]], "relaxed_in": "r²SCAN+U (U = 2.5 eV on Fe)", "starting_structure": "a calculated one from the Materials Project"}, "ground_state": {"method": "r²SCAN+U", "program": "dft", "energy_above_hull_meV_per_atom": 9, "magnetic_order": "ferrimagnetic"}, "notes_on_the_results": {"notes": ["At Sb the calculation gives a contact hyperfine field of +10.8 T, counted as positive along the crystal's net spin moment.", "By Löwdin's projections, Sb's valence shell holds 0.92 s and 1.67 p electrons, of which the p orbital along the axis of Vzz holds 0.56 electrons, and the two across it 0.56 each on average. These counts move charge from anions to cations, so they compare only between sites with like neighbours, and to about 0.03 electron. In our tests an imbalance of under 0.2 electron followed the gradient poorly. In a few test crystals an s electron was worth about −19 mm/s of shift, and a p electron +1."]}, "run_times": {"this_property": ["r²SCAN single point, 2 runs (36 atoms, spin-polarised): 18 s (3×3×3 k-mesh) and 47 s (98 k-points) on 16 vCPUs (AMD EPYC).", "r²SCAN single point with electric field gradients (36 atoms, 98 k-points, spin-polarised): 71 s on 16 vCPUs (AMD EPYC).", "r²SCAN single point (36 atoms, 98 k-points, spin-polarised): 97 s on 16 vCPUs (AMD EPYC).", "Together these used 62 vCPU-minutes."]}}